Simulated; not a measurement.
{"formula": "TaPd6Cu5", "space_group": "Cmmm", "property": "electric field gradients and quadrupole couplings", "method": {"name": "r²SCAN", "program": "our DFT code", "known_error": "In our tests on 74 crystals, 83 quadrupole couplings of various elements lay typically 10% from the measured ones, and within 25% four times in five, though small ones can be far off."}, "notes": ["The gradients are for atoms at rest. Vzz is the tensor's principal value of largest size. A coupling is the size of eQVzz/h, for the isotope's tabulated quadrupole moment Q (Stone, IAEA, INDC(NDS)-0833, 2021). A site's number counts its element's sites in the structure's order.", "Spin–orbit coupling is left out, which can move the gradients at and beside Ta. In our tests it moved some heavy elements' by next to nothing, and Bi's in Bi₂Se₃ by over half."], "caution": "Some of these results are doubtful; see the notes after them.", "structure": {"cell": {"a": 3.971, "b": 11.839, "c": 7.003}, "sites": [["Ta", "2a", 0, 0, 0], ["Pd", "4l", 0, 0.5, 0.25], ["Pd", "8n", 0, 0.1666, 0.2518], ["Cu", "2d", 0, 0, 0.5], ["Cu", "4i", 0, 0.3312, 0], ["Cu", "4j", 0, 0.3352, 0.5]], "relaxed_in": "r²SCAN", "starting_structure": "a calculated one from the Alexandria database"}, "values": {"sites": {"Ta": {"Vzz_1e21_V_per_m2": -4.81, "asymmetry": 0.74, "isotope": "181Ta", "quadrupole_coupling_size_MHz": 368, "highest_NQR_line_MHz": 74.3}, "Pd1": {"Vzz_1e21_V_per_m2": -7.28, "asymmetry": 0.75, "isotope": "105Pd", "quadrupole_coupling_size_MHz": 116, "highest_NQR_line_MHz": 32.0}, "Pd2": {"Vzz_1e21_V_per_m2": 7.7, "asymmetry": 0.27, "isotope": "105Pd", "quadrupole_coupling_size_MHz": 123, "highest_NQR_line_MHz": 36.3}, "Cu1": {"Vzz_1e21_V_per_m2": 0.86, "asymmetry": 0.53, "Vzz_axis": "along a", "isotope": "63Cu", "quadrupole_coupling_size_MHz": 4.58, "highest_NQR_line_MHz": 2.39}, "Cu2": {"Vzz_1e21_V_per_m2": -2.55, "asymmetry": 0.2, "Vzz_axis": "along c", "isotope": "63Cu", "quadrupole_coupling_size_MHz": 13.5, "highest_NQR_line_MHz": 6.82}, "Cu3": {"Vzz_1e21_V_per_m2": 1.07, "asymmetry": 0.67, "Vzz_axis": "along b", "isotope": "63Cu", "quadrupole_coupling_size_MHz": 5.71, "highest_NQR_line_MHz": 3.06}}}, "ground_state": {"method": "r²SCAN", "program": "our DFT code", "energy_above_hull_meV_per_atom": 4, "magnetic_order": "none"}, "notes_on_the_results": {"notes": ["At Cu1, a coarser mesh of k-points changes the gradient by 6%.", "At Cu3, a coarser mesh of k-points changes the gradient by 8%.", "By Löwdin's projections, Cu1's d orbitals hold 9.79 electrons, and dxy + dx²−y² − (dxz + dyz)/2 − dz² is −0.02, with z along the axis of Vzz; Cu2's d orbitals hold 9.73 electrons, and dxy + dx²−y² − (dxz + dyz)/2 − dz² is −0.03, with z along the axis of Vzz; Cu3's d orbitals hold 9.79 electrons, and dxy + dx²−y² − (dxz + dyz)/2 − dz² is −0.01, with z along the axis of Vzz. These counts move charge from anions to cations, so they compare only between sites with like neighbours, and to about 0.03 electron. A positive imbalance makes Vzz more positive, but uneven p orbitals, which aren't counted, often outweigh it.", "The gradient at Pd1 and Pd2 is what is left of large parts that cancel. In our repeats of gradients over 0.3 × 10²¹ V/m² that passed our other checks, our DFT code's and VASP's sizes differed by over a quarter at 3 of 36 sites of Pd and 12 of 55 of Pt.", "At Ta, Pd1 and Pd2, a coarser mesh of k-points may change the gradient by up to a quarter, or by 0.04 × 10²¹ V/m² where it is small."]}, "run_times": {"this_property": ["Our DFT code, r²SCAN single point with electric field gradients (12 atoms, 1,152 k-points): 31 s on 16 vCPUs (AMD EPYC).", "Our DFT code, r²SCAN single point with electric field gradients (12 atoms, 540 k-points): 50 s on 4 vCPUs (AMD EPYC).", "Our DFT code, r²SCAN single point (12 atoms, 540 k-points): 69 s on 4 vCPUs (AMD EPYC).", "Together these used 16 vCPU-minutes."]}}